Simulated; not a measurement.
{"formula": "Ag2ZnSiTe4", "space_group": "I-4", "property": "surface energy and band edges", "of": {"face": "(1 1 2)", "terminations": ["Te, with 2 Te at 0.14 Å beneath it as cut", "Te, with Ag2ZnSi at 2.53 Å beneath it as cut"]}, "method": {"name": "r²SCAN+rVV10 on a slab, with HSE06 for the band edges that are marked so", "program": "dft", "known_error": "In our tests on ten faces, ionisation energies were on average 0.4 eV off in HSE06 and 0.8 in r²SCAN, and up to 1.1 and 1.7 too low (MgO), and seven faces' affinities 0.3 and 0.4 eV off on average, and up to 0.9 and 1.2; the surface energy is untested."}, "notes": ["The cut parts a slightly buckled plane of atoms, and a face that ends in the whole plane can have very different values.", "The cut breaks 6.1 Ag–Te (2.75 to 2.79 Å) and 3.0 Zn–Te (2.63 Å) bonds per nm², for the two new faces together.", "The slab's two sides differ, so its energy and stress are their means, and any pair of numbers is in the order of the terminations.", "The slab is bare and stoichiometric. A learned potential (PET-OMat) chose its cut and starting positions, from which r²SCAN+rVV10 relaxed it, with its middle held. A reconstruction may have been missed.", "The remaining notes are on the crystal's structure and ground state.", "r²SCAN+rVV10 puts Cu's and Ag's filled d levels too high, so such a compound's gap is typically 0.6 to 1.1 eV too narrow, and can close.", "With spin–orbit coupling a gap in r²SCAN+rVV10 is usually too narrow, so it needn't be nearer the real one than the gap without."], "caution": "Some of these results are doubtful; see the notes after them.", "values": {"mean_surface_energy_J_per_m2": 0.53, "ionisation_energy_eV": [5.42, 5.94], "electron_affinity_eV": [4.32, 4.84], "ionisation_energy_hse06_eV": [5.71, 6.23], "electron_affinity_hse06_eV": [4.15, 4.67], "mean_tensile_surface_stress_averaged_over_directions_N_per_m": -0.1, "outer_atoms_move_out_from_slab_middle_A": [{"Te": 0.34}, {"Te": 0.15}]}, "structure": {"cell": {"a": 6.303, "c": 11.816}, "sites": [["Ag", "2a", 0, 0, 0], ["Ag", "2c", 0, 0.5, 0.25], ["Zn", "2b", 0, 0, 0.5], ["Si", "2d", 0, 0.5, 0.75], ["Te", "8g", 0.2243, 0.2593, 0.6269]], "relaxed_in": "r²SCAN+rVV10", "starting_structure": "a calculated one, made by putting other elements into a structure from the Materials Project or the Crystallography Open Database and relaxing it with the learned potential PET-OMat", "slab": {"atoms": 40, "thickness_A": 17.8, "surface_cell": {"a": 7.4, "b": 8.91, "gamma": 90.0}}}, "ground_state": {"method": "r²SCAN+rVV10", "program": "dft", "energy_above_hull_meV_per_atom": 1, "magnetic_order": "none"}, "notes_on_the_results": {"notes": ["The values leave out spin–orbit coupling, which takes the crystal's gap from 1.10 to 0.92 eV, and can move both band edges.", "Another cut of this face, which the learned potential puts about as low or lower, wasn't calculated to the end or failed a check."]}, "run_times": {"this_property": ["The learned potential PET-OMat, first guess at the structure, which DFT may not use (8 atoms): 7 s on 4 vCPUs (Intel Xeon).", "The learned potential PET-OMat, screening and relaxations of candidate slabs, 5 runs (at most 128 atoms): from 52 s (1 face) to 8.8 min (14 faces) on 16 vCPUs, summing to 13 min.", "r²SCAN+rVV10 single point, 28 runs: from 16 s (16 atoms, 30 k-points) to 8.1 min (64 atoms, 40 k-points, cell with vacuum) on 16 vCPUs, summing to 56 min.", "r²SCAN+rVV10 single point, 10 runs: from 10 s (8 atoms, 54 k-points) to 3.5 min (8 atoms, 891 k-points) on 4 vCPUs, summing to 6.5 min.", "r²SCAN+rVV10 relaxation in a fixed cell, 4 runs (cell with vacuum): from 53 s (40 atoms, 6 k-points, 8 steps) to 2.5 min (80 atoms, 4 k-points, 7 steps) on 16 vCPUs (AMD EPYC), summing to 5.8 min.", "r²SCAN+rVV10 single point with band energies, 2 runs (cell with vacuum): 1.7 min (40 atoms, 9 k-points, bands at 20 k-points) and 7.1 min (80 atoms, 6 k-points, bands at 14 k-points) on 16 vCPUs (AMD EPYC).", "r²SCAN+rVV10 single point with band energies, 2 runs (8 atoms, bands at 1 k-point): 9 s (32 k-points) and 12 s (75 k-points) on 4 vCPUs (AMD EPYC).", "HSE06 single point with band energies (8 atoms, 75 k-points, bands at 4 k-points): 33 s on 16 vCPUs (AMD EPYC).", "HSE06 single point (24 atoms, 4 k-points, cell with vacuum): 7.8 min on 16 vCPUs (Intel Xeon).", "Together these used 25 vCPU-hours.", "These runs were for 9 cuts of its faces together."]}}